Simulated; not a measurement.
{"formula": "Ba5InSe6", "space_group": "C2/m", "property": "electric field gradients and quadrupole couplings", "method": {"name": "r²SCAN+rVV10", "program": "dft", "known_error": "In our tests on 74 crystals, none a known magnet or with a U, 83 quadrupole couplings lay typically 10% from the measured ones, but small ones can be far off, and in four salts with nearly degenerate d orbitals Fe's Mössbauer splittings were mostly 1.6 to 3 times too large."}, "notes": ["The gradients are for atoms at rest. Vzz is the tensor's principal value of largest size. A coupling is the size of eQVzz/h, for the isotope's tabulated quadrupole moment Q (Stone, IAEA, INDC(NDS)-0833, 2021). A site's number counts its element's sites in the structure's order.", "Spin–orbit coupling is left out, which can move the gradients at and beside In. In our tests it moved some heavy elements' by next to nothing, and Bi's in Bi₂Se₃ by over half.", "The gradients are those of the magnetic state, whose order, uneven filling of the orbitals or slight distortion can give a site a gradient or an asymmetry that the structure's symmetry forbids. Where it makes a site's atoms differ, the largest is given. An NQR line leaves out the hyperfine field of that order, which would split it.", "The remaining notes are on the crystal's structure and ground state.", "r²SCAN+rVV10 can choose the wrong magnetic order, or give one to a crystal that really has none."], "caution": "The crystal's structure or ground state is in some doubt; see the notes after the results.", "structure": {"cell": {"a": 7.974, "b": 13.807, "c": 7.969, "beta": 109.51}, "sites": [["Ba", "2a", 0, 0, 0], ["Ba", "4g", 0, 0.3332, 0], ["Ba", "4h", 0, 0.1665, 0.5], ["In", "2d", 0, 0.5, 0.5], ["Se", "4i", 0.2606, 0, 0.7427], ["Se", "8j", 0.2411, 0.3397, 0.7425]], "relaxed_in": "r²SCAN+rVV10", "starting_structure": "a calculated one from the Alexandria database"}, "values": {"sites": {"Ba1": {"Vzz_1e21_V_per_m2": 6.01, "asymmetry": 0.62, "isotope": "137Ba", "quadrupole_coupling_size_MHz": 34.3, "highest_NQR_line_MHz": 18.2}, "Ba2": {"Vzz_1e21_V_per_m2": -3.17, "asymmetry": 0.31, "isotope": "137Ba", "quadrupole_coupling_size_MHz": 18.1, "highest_NQR_line_MHz": 9.2}, "Ba3": {"Vzz_1e21_V_per_m2": 1.69, "asymmetry": 0.01, "isotope": "137Ba", "quadrupole_coupling_size_MHz": 9.63, "highest_NQR_line_MHz": 4.82}, "In": {"Vzz_1e21_V_per_m2": -0.045, "asymmetry": 0.1, "Vzz_axis": "at 51° to its shortest bond (to Se)", "isotope": "115In", "quadrupole_coupling_size_MHz": 0.841, "highest_NQR_line_MHz": 0.14}, "Se1": {"Vzz_1e21_V_per_m2": 12.0, "asymmetry": 0.1}, "Se2": {"Vzz_1e21_V_per_m2": 11.9, "asymmetry": 0.05}}}, "ground_state": {"method": "r²SCAN+rVV10", "program": "dft", "energy_above_hull_meV_per_atom": 99, "magnetic_order": "antiferromagnetic"}, "notes_on_the_results": {"notes": ["By Löwdin's projections, In's p orbital along the axis of Vzz holds 0.42 electrons, and the two across it 0.42 each on average. These counts move charge from anions to cations, so they compare only between sites with like neighbours, and to about 0.03 electron. In our tests an imbalance of under 0.2 electron followed the gradient poorly.", "The remaining notes are on the crystal's structure and ground state.", "In r²SCAN+rVV10, a gap as narrow as this crystal's is often half the real one, or less."]}, "run_times": {"this_property": ["r²SCAN+rVV10 single point with electric field gradients (24 atoms, 135 k-points, spin-polarised): 7.9 min on 16 vCPUs (Intel Xeon).", "r²SCAN+rVV10 single point (24 atoms, 135 k-points, spin-polarised): 2.8 min on 16 vCPUs (AMD EPYC).", "Together these used 2.8 vCPU-hours."]}}